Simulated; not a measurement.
{"formula": "Y6IrAs2", "space_group": "P-62m", "property": "magnetic ground state among collinear orders", "method": {"name": "r²SCAN+rVV10", "program": "dft", "known_error": "On metals with no moment on V to Ni or in an f shell in our tests, it told rightly whether a magnet has a net moment or is an antiferromagnet in 4 of 7, gave moments to 7 of 18 that have no magnetic order, and made weak magnets' moments several times too large. Its competing phases and elements may have used any of our builds. Put on one zero, their energies agreed within 0.13 meV per atom in nine of ten, but about one magnetic run in fifty ended in another state."}, "notes": ["The moments are spins alone, and a site's is that within a sphere whose radius is about 0.4 of its atom's shortest bond.", "A label such as Y1 counts that element's sites, in the structure's order.", "The values with spin–orbit coupling rest on a further run, with no atom moved and the spins started along c. All the others leave it out.", "The polarisation is averaged over about 0.1 eV.", "r²SCAN+rVV10 can give a metal moments that are too large, or that the real one lacks, and can choose the wrong order."], "caution": "Some of these results are doubtful; see the notes after them.", "structure": {"cell": {"a": 7.932, "c": 4.097}, "sites": [["Y", "3f", 0.4067, 0, 0], ["Y", "3g", 0.751, 0, 0.5], ["Ir", "1a", 0, 0, 0], ["As", "2d", "1/3", "2/3", 0.5]], "relaxed_in": "r²SCAN+rVV10", "starting_structure": "a calculated one from the Alexandria database"}, "values": {"magnetic_order": "ferromagnetic", "kind_of_order_is_decided_in_this_method": true, "net_moment_μB_per_formula_unit": 3.54, "magnetisation_T": 0.18, "site_moments_μB": {"Y1": 0.33, "Y2": 0.16, "Ir": 0.1}, "spin_polarisation_at_fermi_level_percent": 34, "with_spin_orbit": {"sizes_of_spin_moments_μB": {"Y": {"from": 0.17, "to": 0.35}}, "net_spin_moment_μB_per_formula_unit": 3.66}, "without_it_on_the_same_k_points": {"sizes_of_spin_moments_μB": {"Y": {"from": 0.17, "to": 0.34}}, "net_spin_moment_μB_per_formula_unit": 3.64}, "list_of_orders": [{"order": "parallel spins", "energy_meV_per_magnetic_atom": 0}, {"order": "parallel spins (0.3 μB on only 1/3 of the Y)", "energy_meV_per_magnetic_atom": 21}, {"order": "spins opposed in all of the Y1–Y2 pairs at 7.27 Å (0.2 μB on only 1/3 of the Y)", "energy_meV_per_magnetic_atom": 47}, {"order": "no moments", "energy_meV_per_magnetic_atom": 89}]}, "ground_state": {"method": "r²SCAN+rVV10", "program": "dft", "energy_above_hull_meV_per_atom": 83}, "notes_on_the_results": {"notes": ["By their coarse meshes of k-points, the list's energies can be several meV off.", "This is the lowest state found from eight collinear starts. The list's distances and energies, per magnetic atom, are from rougher runs with fewer k-points, on the structure relaxed from parallel spins. With the two compared states relaxed and with the full k-points, the best other state lies 45 meV per magnetic atom higher. Most of the moment lies outside the spheres of the atoms that count as magnetic, so these energies aren't couplings between those atoms' spins. The atoms that count as magnetic here are half of the Y."]}}